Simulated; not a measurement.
{"formula": "HfTi5In6", "space_group": "Immm", "property": "altermagnetism and spin splitting", "method": {"name": "r²SCAN", "program": "dft", "known_error": "Its classing of a given order agreed with a second analysis for all 137 antiferromagnets in our tests, so it is as sure as the calculated order and structure."}, "notes": ["The values leave out spin–orbit coupling.", "The remaining notes are on the crystal's structure and ground state.", "r²SCAN can give a metal moments that are too large, or that the real one lacks, and can choose the wrong order."], "caution": "The crystal's structure or ground state is in some doubt; see the notes after the results.", "values": {"is_altermagnet": false, "largest_spin_moment_within_a_sphere_μB": 1.01}, "structure": {"cell": {"a": 4.227, "b": 8.746, "c": 12.747}, "sites": [["Hf", "2a", 0, 0, 0], ["Ti", "2d", 0.5, 0, 0.5], ["Ti", "4i", 0, 0, 0.3326], ["Ti", "4j", 0.5, 0, 0.1692], ["In", "4h", 0, 0.2467, 0.5], ["In", "8l", 0, 0.2516, 0.1678]], "relaxed_in": "r²SCAN", "starting_structure": "a calculated one from the Alexandria database"}, "ground_state": {"method": "r²SCAN", "program": "dft", "energy_above_hull_meV_per_atom": 1, "magnetic_order": "antiferromagnetic"}, "notes_on_the_results": {"notes": ["In the calculated order, spins are opposed in half of the Ti2–Ti3 pairs at 2.97 Å and in half of the Ti1–Ti2 pairs at 3.00 Å. An element's sites are numbered as they come in the structure. The real crystal's pattern can be another.", "It isn't an altermagnet, since a translation takes one spin's atoms to the other's, which makes the two spins' bands the same at every k-point. None of the orders that were searched is one.", "The remaining notes are on the crystal's structure and ground state.", "In its magnetic order, a distortion strains the crystal by up to 0.6% and shifts atoms by up to 0.01 Å, which is averaged out in the structure that is given."]}}